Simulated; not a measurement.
{"formula": "CrV2O4", "space_group": "I4_1/a", "property": "band gap", "method": {"name": "HSE06, without phonons or spin–orbit coupling", "program": "dft", "known_error": "In our tests on 44 magnetic insulators of 3d metals, HSE06 missed the measured gap, mostly an edge of absorption, by 0.7 eV on average, and was usually too wide."}, "notes": ["The least direct gap is taken within one spin.", "HSE06's band edges were sought on its k-mesh, at points where the ground state's bands lie at or near their edges, and where its own levels pointed to a narrower gap. So a place that symmetry doesn't fix is usually taken from those bands, and is only rough.", "HSE06 can hold up moments and open a false gap in a compound that is really a metal, as many with one d electron or a mixed valence are.", "Coordinates of k are in the reciprocal axes of the conventional cell.", "The remaining notes are on the crystal's structure and ground state.", "r²SCAN+U can choose the wrong magnetic order, or give one to a crystal that really has none.", "With a U, an order of the d orbitals can distort a crystal far more than it really does."], "caution": "The crystal's structure or ground state is in some doubt; see the notes after the results.", "values": {"band_gap_eV": 1.86, "gap_type": "between opposite spins", "valence_top_at": "near k = (0, 0, 0.31)", "conduction_bottom_at": "Γ", "least_direct_gap_eV": 2.17, "least_direct_gap_at": "near k = (0, 0, 0.5)", "sizes_of_the_largest_moments_within_atomic_spheres_μB": {"Cr": 3.11, "V": 1.58}}, "structure": {"origin_choice": 2, "cell": {"a": 6.314, "c": 7.484}, "sites": [["Cr", "4a", 0, 0.25, 0.125], ["V", "8d", 0, 0, 0.5], ["O", "16f", 0.0067, 0.044, 0.7653]], "relaxed_in": "r²SCAN+U (U = 1 eV on Cr and 1 eV on V)", "starting_structure": "a calculated one from the Open Quantum Materials Database"}, "ground_state": {"method": "r²SCAN+U", "program": "dft", "energy_above_hull_meV_per_atom": 94, "band_gap_eV": 0.58, "magnetic_order": "ferromagnetic"}, "notes_on_the_results": {"notes": ["The valence top is in the majority spin, and the conduction bottom in the other.", "At their nearest, the two edges' k-points lie 0.26 Å⁻¹ apart.", "The remaining notes are on the crystal's structure and ground state.", "The crystal's structure is within 0.1 Å of space group I4_1/amd.", "The crystal's relaxation began in space group I4_1/amd with 14 atoms in the primitive cell, and didn't keep that symmetry.", "Another structure of this formula, one built by analogy in space group Imma, lies 62 meV per atom below the crystal.", "The lowest calculated mixture of competing phases rests on the fitted energy of Cr, with which that metal's compounds are usually off by 0.1 eV for each of its atoms, and seldom by over 0.3. Alloys and other metal-rich compounds of Cr are left out in r²SCAN+U, and one of them might lower the mixture."]}, "run_times": {"this_property": ["HSE06 single point with band energies (14 atoms, 4×4×4 k-mesh, bands at 3 k-points, spin-polarised): 41 s on 16 vCPUs (AMD EPYC)."]}}